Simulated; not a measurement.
{"formula": "TlCaFeCl5", "space_group": "C2/c", "property": "electric field gradients and quadrupole couplings", "method": {"name": "r²SCAN+U+rVV10 (U = 2.5 eV on Fe)", "program": "dft", "known_error": "In our tests on 74 crystals, none a known magnet or with a U, 83 quadrupole couplings lay typically 10% from the measured ones, but small ones can be far off, and in four salts with nearly degenerate d orbitals Fe's Mössbauer splittings were mostly 1.6 to 3 times too large."}, "notes": ["The gradients are for atoms at rest. Vzz is the tensor's principal value of largest size. A coupling is the size of eQVzz/h, for the isotope's tabulated quadrupole moment Q (Stone, IAEA, INDC(NDS)-0833, 2021). A site's number counts its element's sites in the structure's order.", "Spin–orbit coupling is left out, which can move the gradients at and beside Tl. In our tests it moved some heavy elements' by next to nothing, and Bi's in Bi₂Se₃ by over half.", "We haven't compared a gradient at Tl with measurement, so the known error doesn't cover it.", "The gradients are those of the magnetic state, whose order, uneven filling of the orbitals or slight distortion can give a site a gradient or an asymmetry that the structure's symmetry forbids. Where it makes a site's atoms differ, the largest is given. An NQR line leaves out the hyperfine field of that order, which would split it.", "The remaining notes are on the crystal's structure and ground state.", "In our tests on five chlorides and bromides, the gap in r²SCAN with a U was up to 1.5 eV too narrow.", "r²SCAN+U+rVV10 can choose the wrong magnetic order, or give one to a crystal that really has none."], "caution": "The crystal's structure or ground state is in some doubt; see the notes after the results.", "structure": {"cell": {"a": 8.68, "b": 11.884, "c": 9.567, "beta": 111.66}, "sites": [["Tl", "4e", 0, 0.3455, 0.25], ["Ca", "4a", 0, 0, 0], ["Fe", "4e", 0, 0.6799, 0.25], ["Cl", "4e", 0, 0.0904, 0.25], ["Cl", "8f", 0.1187, 0.2089, 0.6166], ["Cl", "8f", 0.1783, 0.4288, 0.9464]], "relaxed_in": "r²SCAN+U+rVV10 (U = 2.5 eV on Fe)", "starting_structure": "a calculated one from the Alexandria database"}, "values": {"sites": {"Tl": {"Vzz_1e21_V_per_m2": 12.9, "asymmetry": 0.24}, "Ca": {"Vzz_1e21_V_per_m2": -2.67, "asymmetry": 0.18, "isotope": "43Ca", "quadrupole_coupling_size_MHz": 2.63, "highest_NQR_line_MHz": 0.563}, "Fe": {"Vzz_1e21_V_per_m2": 18.1, "asymmetry": 0.14}, "Cl1": {"Vzz_1e21_V_per_m2": -3.33, "asymmetry": 0.05, "Vzz_axis": "at 84° to its shortest bond (to Ca)", "isotope": "35Cl", "quadrupole_coupling_size_MHz": 6.59, "highest_NQR_line_MHz": 3.29}, "Cl2": {"Vzz_1e21_V_per_m2": 7.12, "asymmetry": 0.15, "Vzz_axis": "towards a neighbouring Fe", "isotope": "35Cl", "quadrupole_coupling_size_MHz": 14.1, "highest_NQR_line_MHz": 7.06}, "Cl3": {"Vzz_1e21_V_per_m2": 7.44, "asymmetry": 0.17, "Vzz_axis": "towards a neighbouring Fe", "isotope": "35Cl", "quadrupole_coupling_size_MHz": 14.7, "highest_NQR_line_MHz": 7.38}}}, "ground_state": {"method": "r²SCAN+U+rVV10", "program": "dft", "energy_above_hull_meV_per_atom": 65, "magnetic_order": "antiferromagnetic", "kind_of_order_is_decided_in_this_method": false}, "notes_on_the_results": {"notes": ["By Löwdin's projections, Cl1's p orbital along the axis of Vzz holds 1.90 electrons, and the two across it 1.82 each on average; Cl2's p orbital along the axis of Vzz holds 1.79 electrons, and the two across it 1.88 each on average; Cl3's p orbital along the axis of Vzz holds 1.80 electrons, and the two across it 1.89 each on average. These counts move charge from anions to cations, so they compare only between sites with like neighbours, and to about 0.03 electron. In our tests an imbalance of under 0.2 electron followed the gradient poorly.", "The remaining notes are on the crystal's structure and ground state.", "The magnetic order is undecided, since the lowest states are too close to rank with confidence.", "The gap depends on the order: in r²SCAN+U+rVV10 and on the same k-points, another state, with a net moment of 4.0 μB per formula unit, has a gap that is 0.08 eV narrower.", "The electrons with a U may settle in several states, and this is the lowest that a search found in this cell."]}, "run_times": {"this_property": ["r²SCAN+U+rVV10 single point with electric field gradients (16 atoms, 100 k-points, spin-polarised): 83 s on 16 vCPUs (Intel Xeon).", "r²SCAN+U+rVV10 single point (16 atoms, 100 k-points, spin-polarised): 1.7 min on 16 vCPUs (Intel Xeon).", "Together these used 49 vCPU-minutes."]}}